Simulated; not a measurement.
{"formula": "CsAuSnS3", "space_group": "C2/m", "property": "electric field gradients and quadrupole couplings", "method": {"name": "r²SCAN+rVV10", "program": "dft", "known_error": "These runs use's own PAW data, which differ from the ground state's."}, "notes": ["The gradients are for atoms at rest. Vzz is the tensor's principal value of largest size. A coupling is the size of eQVzz/h, for the isotope's tabulated quadrupole moment Q (Stone, IAEA, INDC(NDS)-0833, 2021). A site's number counts its element's sites in the structure's order.", "Spin–orbit coupling is left out, which can move the gradients at and beside Au and Sn. In our tests it moved some heavy elements' by next to nothing, and Bi's in Bi₂Se₃ by over half.", "The remaining notes are on the crystal's structure and ground state.", "The gap in r²SCAN+rVV10 is typically 20 to 30% too narrow, by our tests."], "values": {"sites": {"Cs": {"Vzz_1e21_V_per_m2": 6.16, "asymmetry": 0.11, "isotope": "133Cs", "quadrupole_coupling_size_MHz": 0.511, "highest_NQR_line_MHz": 0.109}, "Au": {"Vzz_1e21_V_per_m2": -58.5, "asymmetry": 0.07, "Vzz_axis": "towards a neighbouring S", "isotope": "197Au", "quadrupole_coupling_size_MHz": 774, "highest_NQR_line_MHz": 387}, "Sn": {"Vzz_1e21_V_per_m2": 13.4, "asymmetry": 0.76}, "S1": {"Vzz_1e21_V_per_m2": -14.1, "asymmetry": 0.38, "isotope": "33S", "quadrupole_coupling_size_MHz": 23.7, "highest_NQR_line_MHz": 12.1}, "S2": {"Vzz_1e21_V_per_m2": -14.1, "asymmetry": 0.74, "isotope": "33S", "quadrupole_coupling_size_MHz": 23.7, "highest_NQR_line_MHz": 12.9}}}, "structure": {"cell": {"a": 13.696, "b": 7.508, "c": 7.73, "beta": 114.17}, "sites": [["Cs", "4i", 0.1599, 0, 0.7631], ["Au", "4g", 0, 0.2204, 0], ["Sn", "4i", 0.4221, 0, 0.6178], ["S", "4i", 0.3827, 0, 0.2772], ["S", "8j", 0.1348, 0.2251, 0.3002]], "relaxed_in": "r²SCAN+rVV10", "starting_structure": "a calculated one from the Alexandria database"}, "ground_state": {"method": "r²SCAN+rVV10", "program": "dft", "energy_above_hull_meV_per_atom": 23, "magnetic_order": "none"}, "notes_on_the_results": {"notes": ["By Löwdin's projections in the DFT code, Au's d orbitals hold 9.65 electrons, and dxy + dx²−y² − (dxz + dyz)/2 − dz² is +0.25, with z along the axis of Vzz. These counts move charge from anions to cations, so they compare only between sites with like neighbours, and to about 0.03 electron. A positive imbalance makes Vzz more positive, but uneven p orbitals, which aren't counted, often outweigh it.", "The gradient at Au is less sure than the known error says. Those of linear gold(I) were 11 to 38% too small, and those of square-planar gold(III) up to 1.9 mm/s off, most of all where the measured one is near zero."]}, "run_times": {"this_property": ["r²SCAN+rVV10 single point with electric field gradients (12 atoms, 120 k-points): 20 s on 4 vCPUs (Intel Xeon).", "r²SCAN+rVV10 single point (12 atoms, 120 k-points): 24 s on 16 vCPUs (Intel Xeon).", "Together these used 7.7 vCPU-minutes."]}}